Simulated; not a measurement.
{"film": "amorphous In–Zn oxide (In:Zn = 5:1)", "defect": "one H in an oxygen vacancy", "series": "Single H atoms in oxygen vacancies in amorphous In–Zn oxide (In:Zn = 5:1), from site to site", "method": "Plane-wave PAW DFT in our DFT code, at the one k-point (¼, ¼, ¼) and at the film's own fixed lattice. r²SCAN found the structures, with the middle of a smooth cutoff at 330 eV in the searches and then at 540 eV. HSE06, DD-PBE0 and HISS are single points at those structures, at 510 eV. DD-PBE0 has 1/ε∞ = 0.244 of exact exchange, by the film's calculated ε∞, and HISS is a double range-separated hybrid. An even number of electrons was relaxed without spin, and then tested for a lower magnetic state in r²SCAN, but in the hybrids only at saddles with a narrow gap. \"HSE06, relaxed\" is no single point, but has each structure converged again in HSE06. At each charge DFT relaxed starting structures about the site, and for a full shell that stayed there a learned potential proposed more. The lowest form at the site was taken, which needn't be the lowest in the cell. Where hops were searched, it then settled, step by step, into any lower minimum that it reaches with its electrons kept, either over less than 0.2 eV or, if that minimum is no hop away, by a way no higher than its lowest hop. Values are for the settled form unless they say otherwise. Only forms with the H on metal were searched, and a hydroxyl beside trapped electrons may lie lower. Further electrons count as the defect's if a metal within 4.2 Å of the H has a good share of them, so their trap may be a new bond beside it. Some starts at −1 moved metals or an O by 1 to 3 Å to make room for one, and how fast such a form arises is unknown. The learned potential followed up only the first round of those starts, and only where that gave a new or lower form. A formation energy has the Fermi level at the conduction edge, counts O from ½O₂ and H from ½H₂ at rest, and has Kumagai and Oba's correction for a charge's images. A level (q/q′) is the Fermi level at which those charges tie. Levels are counted from the same method's conduction edge in the perfect cell, with its atoms at rest, so a negative one is in the gap and a positive one in the band. That edge is at Γ, from a 2×2×2 mesh. Electrons that spread over more than a quarter of the atoms are the band's, and give no value. Atoms' shares and charges, lengths and harmonic wavenumbers are r²SCAN's. A free energy adds the ideal gas and three modes for each atom that comes or goes, and no other change in the film's vibrations or edges. To see whether the glass itself had relaxed, each full shell's form was undone, with any missing O put back in the best of up to 25 holes. A form one hop away wasn't, and may include such a gain. It's the end of one of the lowest few hops, and others may end lower. In, Ga and Zn count as bonded to O within 2.65, 2.35 and 2.5 Å, and to H within 2.45, 2.2 and 2.25. A bond to O is broken or made if it passes that by 0.15 Å on both sides. Coordinates are in Å from the O, the vacant site, the H or the middle of two H.", "film's_making": "The film is modelled by 7 cubic, periodic and stoichiometric cells of 174 atoms, with no surface and no hydrogen of their own. A learned potential cooled each from a melt, at 30 K/ps from 1,900 to 700 K, at no pressure. Most compositions were cooled more slowly, but those like this one then tend to crystallise. 1 more of this film's cells was dropped for beginning to crystallise. r²SCAN relaxed the cells to zero pressure, though a cube keeps a shear stress of about 1 GPa, and aged them: it put a vacancy (neutral, and +2) or a proton at each O, or a hydride beside each metal atom, relaxed, undid that and relaxed again, and kept any form that was over 0.04 eV lower with no O–O or metal–metal bond. A wider search can still find lower ones. A sputtered or ALD film isn't made so, and its structure may differ.", "known_errors": "At 34 sites r²SCAN's search was repeated with twice the effort and another seed. Of their 60 forms, 49 kept their energy within 0.05 eV. Seven came out lower, by up to 0.4 eV (about 30% of r²SCAN's gap), and four higher, by up to 0.75. Forms in five compositions were relaxed again in cells eight times as large, in r²SCAN at the lower cutoff and with no new search. Some bare vacancies then gave their electrons to the band, and fell by 0.4 to 1.5 eV (30% of r²SCAN's gap or more), so the small cell can hold forms that a film wouldn't. They were all three neutral ones whose filled level lay within 0.3 eV of the conduction edge, three of 13 from there to 0.7, and seven of nine at +1 within 0.6, but none of 13 deeper forms. With electrons kept at the defect, 39 levels moved by 0.05 eV (root mean square; 4% of that gap), and 81 formation energies by 0.06, but 20 others, in which more than five atoms move over 0.5 Å, by 0.18 (15%). At the same structures, 16 r²SCAN levels differed in VASP by 0.04 eV, and 40 formation energies by 0.07 (root mean squares; 3 and 5% of the gap). From each method's conduction edge, 29 levels lay on average 0.57 eV higher in r²SCAN than in the RPA with G₀W₀'s edge, and 0.40 higher in HSE06 (19 and 14% of G₀W₀'s gap). DD-PBE0's and HISS's differed from the RPA's by 2 and 5% of it (root mean squares), though their gaps are 17% wider. Those tests were made before starts that rearrange the film were added at −1. With about twice the starts, that form's energy then stayed within 0.05 eV at 11 of 16 sites, fell at two, by up to 0.7 eV (about half of r²SCAN's gap), and rose at three, by up to 0.5. In cells eight times as large, 20 forms with two electrons trapped beside one H were relaxed again too. Five of the nine whose filled level lay over r²SCAN's conduction edge or within 0.3 eV of it gave them to the band, but none of 11 deeper ones. With their electrons kept, their levels moved by 0.05 eV (root mean square; 3% of r²SCAN's gap). ", "lab_check": "We found no measured thermodynamic level or formation energy of this defect in an amorphous film, so those and their trends with composition are unchecked. In crystalline ZnO, r²SCAN makes H on an O site a shallow donor, as is observed. Five of hydrogen's harmonic wavenumbers in crystalline ZnO and In₂O₃ were 5.3% from measured ones in r²SCAN (root mean square, with the stretches' anharmonicity taken out), which just misses our bar of 5%. This defect's two were 8% low and 5% high. HSE06's gap of amorphous InGaZnO₄ is 21% under measured ones, and DD-PBE0's and HISS's are 8 to 9% over.", "cell": {"atoms": "In60 Zn12 O102", "side_Å": 13.3, "film's_density_g/cm³": 6.63}, "site": "cell 1, site 137 (In3), an O that was chosen at random, apart from its cell's others", "that_O_in_the_perfect_film": {"its_metals_(and_how_many_O_each_has)": "In at 2.06 Å (5 O), In at 2.13 Å (5 O), In at 2.24 Å (6 O)", "Bader_charge_e": -1.3, "electron's_potential_energy_over_the_mean_at_O_eV": 0.32, "atoms_within_3.5_Å_xyz": "O 0.00 0.00 0.00; In -0.64 0.69 1.84; In 1.72 0.24 -1.24; In -2.14 -0.51 -0.45; O 1.05 -1.48 -2.34; O 0.58 -0.85 2.81; O -2.62 1.21 0.83; O 1.24 -2.63 0.78; O -2.40 -1.27 1.52; In 0.22 -2.95 -1.01; O -2.02 0.51 -2.34; O -1.60 -2.14 -1.73; In 2.48 -1.06 1.71; O -0.32 3.11 -0.63; O 3.08 -1.00 -0.28; O 0.36 2.57 2.21; O 1.41 1.70 -2.68; Zn -0.20 -2.64 2.26; In -0.69 -0.93 -3.29"}, "cell's_gap_eV": {"r²SCAN": 0.87, "HSE06": 1.89, "DD-PBE0": 2.52, "HISS": 2.82, "HSE06, relaxed": 1.94}, "calculated_static_permittivity_in_the_correction": 15.4, "charges": [{"charge": "+1", "starting_structures": "28", "hydrogen_is": "H on metal", "hydrogen": [{"nearest_O_Å": 2.82, "its_metals": "In at 1.91 Å (5 O), In at 2.16 Å (4 O)", "Bader_charge_e": -0.47}], "from_the_chosen_site_Å": 0.51, "film's_change": {"furthest_move": "Zn by 0.50 Å", "bonds_made": "1 Zn–O"}, "atoms_within_3.5_Å_xyz": "H 0.00 0.00 0.00; In -0.99 0.39 1.59; In 1.57 0.00 -1.49; O 0.23 -1.12 2.58; In -2.73 -0.84 -0.68; O -0.66 2.76 -0.86; In 2.18 -1.35 1.50; O 0.62 -1.66 -2.40; O 0.85 -2.86 0.55; O -0.03 2.27 2.01; O 2.77 -1.34 -0.50; O -2.93 0.91 0.56; O 2.58 1.85 -0.62; O -2.69 -1.56 1.27; O -2.35 0.22 -2.45; O 1.09 1.41 -2.90; In 2.01 2.51 1.30; In -0.17 -3.27 -1.22", "H's_wavenumbers_cm⁻¹": [1214, 675, 539], "formation_energy_eV": {"r²SCAN": 2.5, "HSE06": 2.42, "DD-PBE0": 2.7, "HISS": 2.97, "HSE06, relaxed": 2.45}, "of_which_the_images'_correction_in_r²SCAN_eV": 0.07, "a_lower_form_one_hop_away": {"hop": "from H on metal to a hydroxyl", "barrier_in_r²SCAN_eV": 0.87, "formation_energy_eV": {"r²SCAN": 2.16, "HSE06": 2.0, "DD-PBE0": 2.32, "HISS": 2.77, "HSE06, relaxed": 2.05}}, "to_add_for_a_free_energy_eV": {"for its O, against 0.2 bar of O₂": {"100 °C": -0.37}, "for its H, against 0.05 bar of H₂": {"100 °C": 0.26, "250 °C": 0.38}, "note": "Those two gases can't be in equilibrium together. In H₂, water sets a far lower potential for O, which wasn't calculated."}}, {"charge": "0", "starting_structures": "6, of which 5 gave electrons to the conduction band and 1 trapped their charge elsewhere in the film", "no_form": "r²SCAN found none here, and the hybrids weren't tried."}, {"charge": "−1", "starting_structures": "112, of which 82 gave electrons to the conduction band, 2 trapped their charge elsewhere in the film and 1 went to another place or bonding", "hydrogen_is": "H on metal", "hydrogen": [{"nearest_O_Å": 2.754, "its_metals": "In at 1.79 Å (4 O), In at 2.13 Å (5 O)", "Bader_charge_e": -0.43}], "trapped_electrons": {"of_the_highest_filled_level": "In with 5 O has 21% (and gains 0.65 e), In with 4 O has 14% (and gains 0.39 e)", "closest_of_those_metals": "In–In at 2.97 Å, against 3.31 in the perfect film"}, "from_the_chosen_site_Å": 0.4, "film's_change": {"furthest_move": "O by 2.17 Å", "move_over_0.5_Å": "1 O and 2 In", "bonds_broken": "2 In–O", "bonds_made": "3 In–O"}, "atoms_within_3.5_Å_xyz": "H 0.00 0.00 0.00; In -0.35 0.70 1.61; In -1.97 -0.44 -0.67; O -2.36 1.26 0.66; O 0.88 -0.85 2.56; O -1.41 0.61 -2.39; O -2.24 -1.26 1.27; O 1.31 -1.42 -2.25; In 2.64 0.13 -1.49; O 0.11 3.03 -0.73; O -1.33 -2.12 -1.88; O 1.65 -2.62 0.49; In 2.73 -0.90 1.29; In 0.47 -3.01 -1.18; O 0.71 2.54 2.02; Zn 0.19 -2.68 2.08", "H's_wavenumbers_cm⁻¹": [1530, 863, 595], "trapped_electrons'_Kohn–Sham_level_eV": {"r²SCAN": 0.12, "HSE06": -0.34, "DD-PBE0": -0.94, "HISS": -0.77, "HSE06, relaxed": -0.58}, "formation_energy_eV": {"r²SCAN": 4.08, "HSE06": 3.66, "DD-PBE0": 3.39, "HISS": 3.62, "HSE06, relaxed": 3.61}, "of_which_the_images'_correction_in_r²SCAN_eV": 0.06, "to_add_for_a_free_energy_eV": {"for its O, against 0.2 bar of O₂": {"100 °C": -0.37}, "for its H, against 0.05 bar of H₂": {"100 °C": 0.3}, "note": "Those two gases can't be in equilibrium together. In H₂, water sets a far lower potential for O, which wasn't calculated."}}], "level_(+1/−1)_from_the_conduction_edge_eV": {"r²SCAN": 0.79, "HSE06": 0.62, "DD-PBE0": 0.34, "HISS": 0.33, "HSE06, relaxed": 0.58}, "that_level_with_the_lower_forms_one_hop_away_eV": {"r²SCAN": 0.96, "HSE06": 0.83, "DD-PBE0": 0.54, "HISS": 0.43, "HSE06, relaxed": 0.78}, "stable_charge_at_the_conduction_edge,_before_any_hop": {"r²SCAN": "+1", "HSE06": "+1", "DD-PBE0": "+1", "HISS": "+1", "HSE06, relaxed": "+1"}, "those_methods_agree_on_it": true, "formation_energy_of_this_site's_vacancy_with_no_H,_before_any_settling_elsewhere,_by_charge_eV": {"0": {"r²SCAN": 3.35, "HSE06": 3.08, "DD-PBE0": 3.11, "HISS": 3.48, "HSE06, relaxed": 3.08}}, "energy_of_filling_it_from_H₂,_for_each_H,_with_electrons_at_the_conduction_edge_eV": {"from charge 0 to +1": {"r²SCAN": -0.85, "HSE06": -0.67, "DD-PBE0": -0.4, "HISS": -0.51, "HSE06, relaxed": -0.63}}, "notes": ["At charge −1, in r²SCAN, the highest filled level lies over the conduction edge or within 0.3 eV of it, so in a larger cell the band may take its electrons.", "At charge −1, the film doesn't go back once the defect is undone, but in r²SCAN stays 0.16 eV over where it began."], "note_on_the_runs": "A run of rough relaxations has up to four, with the time of all and the steps of the longest.", "run_times": ["rough r²SCAN relaxations of a search, in our DFT code, 13 runs (174 atoms): 61 to 475 s each on 8 vCPUs (AMD EPYC).", "relaxations with a learned potential, and not DFT, 2 runs (174 atoms): 7 s each on one shared H100.", "rough r²SCAN relaxations of a search, in our DFT code, 54 runs (174 atoms): 128 to 2,857 s each on 4 vCPUs (AMD EPYC, AMD EPYC 9755, Intel Xeon).", "r²SCAN relaxation and single point, in our DFT code, 5 runs (174 atoms): 233 to 510 s each on 8 vCPUs (AMD EPYC, AMD EPYC 9755, Intel Xeon).", "single points in HSE06, DD-PBE0, HISS, with the search for lower states, in our DFT code, 2 runs (174 atoms): 43 to 45 s each on one H100.", "HSE06 relaxation and single point, in our DFT code, 2 runs (174 atoms): 24 to 28 s each on one H100.", "single points in HSE06, DD-PBE0, HISS, with the search for lower states, in our DFT code, 2 runs (174 atoms): 38 to 64 s each on one H200.", "HSE06 relaxation and single point, in our DFT code, 2 runs (174 atoms): 21 to 22 s each on one H200.", "r²SCAN force constants by finite differences, in our DFT code, 3 runs (174 atoms): 223 to 357 s each on 8 vCPUs (AMD EPYC, AMD EPYC 9755, Intel Xeon).", "the molecule O₂ in each method, in our DFT code (2 atoms): 76 s on one H200.", "the molecule H₂ in each method, in our DFT code (2 atoms): 63 s on one H200.", "rough r²SCAN relaxations of a search, in our DFT code (174 atoms): 17 s on one H200.", "r²SCAN relaxation and single point, in our DFT code (174 atoms): 19 s on one H200.", "single points in r²SCAN, HSE06, DD-PBE0, HISS, with the search for lower states, in our DFT code (174 atoms): 143 s on one H200.", "single points in HSE06, with the search for lower states, in our DFT code (174 atoms): 45 s on one H200."]}